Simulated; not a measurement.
{"formula": "LiSc2Cl6", "space_group": "R3", "property": "orbital make-up of the electronic states", "method": {"name": "r²SCAN, with Löwdin's projections of the states", "program": "our DFT code", "known_error": "In our tests on 61 crystals, our DFT code and VASP agreed within 0.05 eV on a centre and 1 point on a share nine times in ten, but another choice of orbitals often changes a share by 10 to 60% of itself, and typically moves a centre by 0.1 eV, or by 0.3 for an early metal's d and 0.7 for a metal's p."}, "notes": ["Our DFT code projects the states on free atoms' orbitals, made orthogonal by Löwdin's method, and our own script averages over energy, so counts and shares are approximate.", "A shell's centre is the mean energy of the middle 80% of its filled states, over all its element's atoms, and its marks are the means around their 10% and 90% points. Its count includes its share of the bonds, so a formally empty shell has one too.", "Energies are from the valence-band top, and states are counted down to −17 eV. A shell may have gaps between its marks, so its centre is a mean and needn't be a level. Weight in a distant band can pull a mark far out, and the centre too.", "The shares of the highest filled and the lowest empty state are means over any states that are degenerate with them. Those within 0.3 eV can differ, since a flatter band nearby can outweigh that state.", "The rest of the states lies in shells that aren't named, such as most elements' outer s, or in no orbital, as between the atoms. Most metals' empty p shells aren't projected on, so their neighbours' counts and shares take in part of that weight.", "The d shell of Sc is wide enough to take in part of the neighbours' states, so its weight in the filled states can be too high.", "The remaining notes are on the crystal's structure and ground state.", "r²SCAN can choose the wrong magnetic order, or give one to a crystal that really has none."], "caution": "The crystal's structure or ground state is in some doubt; see the notes after the results.", "values": {"filled_shells": {"Sc 3d": {"electrons_per_atom": 1.4, "centre_eV": -4.01, "lower_mark_eV": -6.2, "upper_mark_eV": -0.2}, "Cl 3p": {"electrons_per_atom": 5.5, "centre_eV": -5.09, "lower_mark_eV": -6.3, "upper_mark_eV": -4.0}}, "shares_within_0.3_eV_of_the_valence_band_top_percent": {"Sc 3d": 86, "Cl 3p": 11, "the rest": 3}, "shares_within_0.3_eV_of_the_conduction_band_bottom_percent": {"Sc 3d": 89, "Cl 3p": 7, "the rest": 4}, "shares_of_the_highest_filled_state_percent": {"Sc 3d": 81, "Cl 3p": 14, "the rest": 5}, "shares_of_the_lowest_empty_state_percent": {"Sc 3d": 87, "Cl 3p": 7, "the rest": 6}, "other_spins_edge_below_the_valence_band_top_eV": 3.73, "other_spins_edge_above_the_conduction_band_bottom_eV": 0.07, "top_and_bottom_have_opposite_spins": false}, "structure": {"cell": {"a": 6.416, "c": 17.516}, "sites": [["Li", "3a", 0, 0, 0], ["Sc", "3a", 0, 0, 0.329], ["Sc", "3a", 0, 0, 0.5012], ["Cl", "9b", -0.0028, 0.3336, 0.2497], ["Cl", "9b", 0.0236, 0.6788, 0.081]], "relaxed_in": "r²SCAN", "starting_structure": "a calculated one from the Alexandria database"}, "ground_state": {"method": "r²SCAN", "program": "our DFT code", "energy_above_hull_meV_per_atom": 0, "magnetic_order": "ferromagnetic", "kind_of_order_is_decided_in_this_method": false}, "notes_on_the_results": {"notes": ["The remaining notes are on the crystal's structure and ground state.", "The magnetic order is undecided, since the lowest states are too close to rank with confidence.", "The gap depends on the order: in r²SCAN and on the same k-points, another state, with opposed spins and no net moment, has a gap that is 0.07 eV wider.", "Without a U, the gap in r²SCAN of a compound with moments on an open d shell can be several times too narrow."]}, "run_times": {"this_property": ["Our DFT code, r²SCAN single point with density of states (9 atoms, 6×6×6 k-mesh, 11×11×11 k-mesh for the density of states, spin-polarised): 84 s on 16 vCPUs (Intel Xeon)."]}}